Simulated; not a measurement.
{"formula": "SeCl4", "space_group": "C2/c", "property": "a calculation that gave no result", "of": "relaxed structure and ground state", "method": {"name": "r²SCAN", "program": "ABINIT 10.8.3", "in_general": "The crystal is relaxed with density functional theory in ABINIT, a plane-wave PAW code, using r²SCAN, a meta-GGA functional, with spin. DFT starts from a learned potential's guess (PET-MAD or PET-OMat) where that lies near the starting structure, and from the starting structure too where the guess goes far. A few collinear magnetic orders are tried wherever a moment survives, and the relaxation keeps the starting symmetry unless such an order lowers it. All this is at 0 K, for perfectly ordered crystals, without zero-point energy, spin–orbit coupling, a Hubbard U or long-range dispersion forces. ABINIT's PAW files are the JTH set, which was made with PBE."}, "notes": ["Its times may leave out other runs that it had begun."], "structure": {"relaxed_in": null, "starting_structure": "a measured one from the Crystallography Open Database", "before_relaxation": {"space_group": "C2/c", "cell": {"a": 16.548, "b": 9.81, "c": 15.029, "beta": 116.95}, "sites": [["Se", "8f", 0.0031, 0.2327, 0.3896], ["Se", "8f", 0.1404, 0.4714, 0.8175], ["Cl", "8f", 0.0012, 0.486, 0.8734], ["Cl", "8f", 0.0019, 0.0126, 0.3757], ["Cl", "8f", 0.1036, 0.2456, 0.0665], ["Cl", "8f", 0.114, 0.2448, 0.5376], ["Cl", "8f", 0.1299, 0.2492, 0.8092], ["Cl", "8f", 0.1309, 0.2475, 0.3143], ["Cl", "8f", 0.2363, 0.4841, 0.7573], ["Cl", "8f", 0.239, 0.4748, 0.9737]]}}, "notes_on_the_results": {"notes": ["Our own script stopped ABINIT's run of band energies, because its log had been silent for 30 minutes. But ABINIT logs only the first k-point of such a run, so it was probably still working. That is listed as an error, though the stop was ours."]}, "run_times": {"this_calculation": ["The learned potential PET-MAD, first guess at the structure, which DFT may not use (40 atoms): 12 s on 4 vCPUs (AMD EPYC).", "ABINIT, r²SCAN single point (40 atoms, 9 k-points, spin-polarised, light settings): 29 min on 16 vCPUs (Intel Xeon).", "The learned potential PET-OMat, finite-difference Hessian to precondition DFT's relaxation, 2 runs (40 atoms): 14 s each on 4 vCPUs (AMD EPYC).", "ABINIT, r²SCAN relaxation, 2 runs (40 atoms): 71 min (18 k-points, 3 steps) and 2.9 h (9 k-points, 9 steps) on 16 vCPUs (Intel Xeon).", "ABINIT, r²SCAN single point with band energies, unfinished, 2 runs (40 atoms): 49 min (15 k-points) and 60 min (18 k-points) on 16 vCPUs (Intel Xeon).", "Together these used 103 vCPU-hours."]}}